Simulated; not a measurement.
{"formula": "B4C", "space_group": "Cm", "property": "point defect", "of": {"defect": "P on C's site", "site": ["C", "2a", 0.1965, 0, 0.9945]}, "method": {"name": "r²SCAN supercell at one k-point, searched from several starting structures in PBEsol, corrected for its size, and set against HSE06's band edges, with the energies of the states that are stable or nearly so from a larger supercell of 315 atoms", "program": "VASP 6.6.1, with our DFT code for the band edges and the permittivity, and pydefect 0.10.1 for the correction", "known_error": "Twenty donors' levels were 0.15 eV from measured ones on average, but the seven deeper than 0.1 eV were 0.4 off and the worst 1.4; formation energies were 0.5 eV off for Schottky and Frenkel pairs, nearly all in halides, and a like calculation of neutral oxygen vacancies was 0.8 eV off; those tests had no larger supercell."}, "notes": ["The remaining notes are on the crystal's structure and ground state.", "The gap in r²SCAN is typically 20 to 30% too narrow, by our tests."], "caution": "Some of these results are doubtful; see the notes after them.", "values": {"host_band_gap_eV": 3.8, "stable_charges": [1, -1], "transition_levels": [{"charges": "+1/-1", "above_valence_band_eV": 3.08, "below_conduction_band_eV": 0.72}], "formation_energy_with_fermi_level_at_valence_band_top_eV": {"+1": 0.63, "0": 3.88, "-1": 6.79, "-2": 11.04, "-3": 14.88}, "formation_energy_with_fermi_level_in_mid_gap_eV": 2.53, "growth_for_these_energies": {"favours_the_defect": "most", "chemical_potentials_from_elements_at_0_K_eV": {"P": -1.33, "C": 0.0}, "in_equilibrium_with": ["elemental C", "solid B₆P from the Materials Project"]}, "capture_of_a_carrier": {"charge_before": -1, "captures": "hole", "zero_phonon_line_eV": 2.91, "relaxation_energy_eV": 0.76, "mean_phonon_energy_meV": 68, "huang_rhys_factor": 11.2, "classical_barrier_to_nonradiative_capture_eV": 1.52, "emission_peak_if_radiative_eV": 2.15, "emission_width_at_300_K_eV": 0.58}}, "structure": {"cell": {"a": 8.753, "b": 5.594, "c": 5.045, "beta": 118.8}, "sites": [["B", "2a", 0, 0, 0], ["B", "2a", 0.1853, 0, 0.6569], ["B", "2a", 0.3835, 0, 0.6313], ["B", "2a", 0.694, 0, 0.8085], ["B", "4b", 0.0249, 0.1625, 0.324], ["B", "4b", 0.1327, 0.2567, 0.1186], ["B", "4b", 0.251, 0.2543, 0.5142], ["B", "4b", 0.3567, 0.161, 0.3041], ["C", "2a", 0.1965, 0, 0.9945], ["C", "2a", 0.5729, 0, 0.9234], ["C", "2a", 0.8176, 0, 0.701]], "relaxed_in": "r²SCAN", "starting_structure": "a calculated one from the Alexandria database"}, "ground_state": {"method": "r²SCAN", "program": "our DFT code", "energy_above_hull_meV_per_atom": 0, "magnetic_order": "none"}, "notes_on_the_results": {"notes": ["Charges from +1 to −3 were calculated, in a supercell of 120 atoms whose images lie 10.1 Å apart. There, at one mean-value k-point, away from Γ, VASP relaxed 48 defect structures with PBEsol, and then, with r²SCAN, the best at each charge that the defect held. A relaxation stops, often at its first step in the second functional, once it is predicted to gain under 4 meV more in the first or 8 meV in the second, and that gain is counted. One that runs out of steps may have up to 50 meV left. The size correction (after Kumagai and Oba) uses a static permittivity of 7.3 to 8.2 by axis. Each of three sites of C had its own search through the charges. The numbers here are for the site C1, on which the defect costs least in r²SCAN, to within 0.05 eV, at a charge of −1.", "Aligned by the mean electrostatic potential, HSE06's valence-band top lies 0.44 eV below r²SCAN's, and its conduction-band bottom 0.12 eV above r²SCAN's, whose gap is 3.24 eV with the supercell's settings. Unless it is said below, a deep level stays put while those edges move, so its depth changes by that edge's shift.", "With r²SCAN, VASP also relaxed the states that are stable or nearly so in a larger supercell, of 315 atoms whose images lie 13.3 Å apart, and corrected them likewise. That changed their energies by −0.06 eV at +1, −0.08 eV at 0 and −0.12 eV at −1. The results include those changes, while the structures, the relaxation that follows a capture and any other state's energy are the first cell's. Counting from the valence-band top, the first cell alone gave (+1/−1) at 3.11 eV.", "The level (+1/−1) takes more than one electron at once (negative U), and there the charge 0 lies 0.16 eV higher.", "At a charge of +1, it has 6 B at 1.81 to 1.95 Å, where C had 6 B at 1.66 to 1.76 Å. At a charge of −1, it has 6 B at 1.79 to 2.15 Å, where C had 6 B at 1.66 to 1.76 Å, and lies 0.5 Å off the site.", "At a charge of −3 it or the atoms near it can rearrange, but the best such structure that was found misses being stable by 0.49 eV where it comes nearest: it has 6 B at 1.85 to 2.18 Å, where C had 6 B at 1.66 to 1.76 Å, and lies 0.7 Å off the site.", "At a charge of −1 the defect can capture a hole from the valence-band top, which frees 2.91 eV. The atoms then move, by 1.8 amu^½ Å in mass-weighted distance, and give 0.76 eV to phonons, so the emission peaks at 2.15 eV. Of that relaxation, 0.04 eV is the correction for the cell's size, mostly for the ions' polarisation beyond it. The motion and its forces are only those within the cell. By the forces that set off that motion, the phonons' mean energy is 68 meV, and so the Huang–Rhys factor is 11. That makes the band 0.54 eV wide at half its height in the cold, and 0.58 eV at 300 K. The two states' parabolas cross 1.5 eV up, which is the classical barrier to capture without light. Any error in HSE06's gap passes into these energies. This capture is at the level (0/−1), 2.91 eV above the valence-band top and 0.89 eV below the conduction-band bottom. That isn't among the levels above, since the state at a charge of 0 misses being stable by 0.16 eV where it comes nearest. In that state, with one unpaired electron and 33% of the atoms' spin on one B, it has 6 B at 1.81 to 2.06 Å, where C had 6 B at 1.66 to 1.76 Å. Stiff modes rule the phonons' mean energy, so the Huang–Rhys factor is a lower bound. In our tests in GaN, this method's emission peaks were 0.15 to 0.9 eV too low.", "The levels on the other sites are only for information, and are from r²SCAN's energies in the first supercell, counted from HSE06's valence-band top. On C2 it costs 1.45 eV more in mid-gap, and has (+1/0) at 2.79 eV; (0/−1) at 3.43 eV. On C3 it costs 1.77 eV more in mid-gap, and has (+1/0) at 2.64 eV; (0/−1) at 3.49 eV.", "The size correction reaches 1.6 eV in the first supercell, so the energy at a charge of −3 is less sure. Only the nearest neighbours are listed, so longer bonds may be left out. An element's sites are numbered in the order in which the structure lists them. HSE06 often makes so wide a gap too narrow, by a few tenths of an eV or, in the widest, by over 2 eV, so levels may lie further from one edge or both than is given, and one just inside the true gap may be missed. The edges' error also passes into the formation energies of charged states, and of those with a shallow or localised carrier."]}, "run_times": {"this_property": ["Our DFT code, r²SCAN single point (15 atoms, 80 k-points): 5 s on 4 vCPUs (AMD EPYC).", "Our DFT code, HSE06 single point with band energies (15 atoms, 60 k-points, bands at 4 k-points): 23 s on 16 vCPUs (AMD EPYC).", "Our DFT code, r²SCAN single point with band energies (15 atoms, 180 k-points, bands at 4 k-points): 7 s on 4 vCPUs (AMD EPYC).", "Our DFT code, r²SCAN DFPT Γ-point phonons, permittivity and Born charges with their ground state (15 atoms, 80 k-points, 80-point k-mesh for the density and further k-points of its own for the field's response): 17 s on 16 vCPUs (AMD EPYC).", "pydefect, finite-size charge corrections, 50 runs: 2 to 3 s each on 4 vCPUs, summing to 2.0 min.", "Its runs, timed or not, include those on the perfect crystal, and any on an element, but not those behind its hull of competing phases."]}}